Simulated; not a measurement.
{"material": "Mo on AlN(0001)", "family": "contacts to nitride semiconductors", "design": {"semiconductor": "AlN", "face": "(0001)", "contact": "Mo"}, "name": "Mo on AlN(0001)", "semiconductor": "AlN", "semiconductor_face": "(0001)", "contact": "Mo", "contact_structure": "bcc", "contact_space_group": "Im-3m", "spin": "none, so any magnetic order is left out", "terminating_element": null, "segregated_element": null, "method": "Periodic cells of alternating semiconductor and contact, each with two interfaces and its own orientation of the contact, which takes the strain. The learned potential PET-MAD chose each cell's endings and arrangement. Our DFT code then relaxed all but the semiconductor's middle in r²SCAN (PAW, 480 eV). A barrier joins r²SCAN's Fermi level to the bulk's HSE06 band edges through the electrostatic potential in that middle, with spin–orbit coupling in the valence edge. It is the named face's, and the interface energy is the mean of that face's and the opposite one's. The interface energy is against the bulk semiconductor and the strained contact, whose strain energy is the learned potential's, at the chemical potentials given, which are in the middle of any range that is left free, and against the pure element for any added atoms. That with no reservoir has each cell at the potentials that favour it least, of those that the two crystals allow. A relaxation has settled once its forces are under 0.12 eV/Å and the next step promises under 0.03 eV, or once they are under 0.35 eV/Å and two steps have gained under 0.03 eV.", "check_against_measurements": {"summary": "This method failed its comparison with measurements on such contacts. Against published electron barriers of 13 contacts on GaN and AlN, it was 1.16 eV off (root mean square), though studies of n-type and p-type layers differ by more than that among themselves. Within one study, the difference between two contacts was 1.00 eV off, which is worse than the 0.42 eV of predicting none. AlGaN₂, BN, most compounds and interface energies are unchecked. That comparison came before the search was made to favour stoichiometric faces, and a rerun of most of its cases was still worse than predicting none. The calculated gaps of GaN and AlN are 3.15 and 5.61 eV, against a measured 3.43 (Liu et al., MRS Proceedings) and 6.02 (Physical Review B 82, 075208, 2010). So these values are this method's, and aren't known to be a real contact's.", "properties": {}}, "notes": ["on this polar face the barrier is rough, as the potential's slope in the semiconductor's middle is followed in a straight line to the face", "every interface is clean and at 0 K; the search lets the outer 3 to 4 Å of each crystal mix, which for a reactive metal can take up most or all of the contact, as that may be only 11 Å thick", "the search is short and can miss the lowest arrangement, and the barriers have no image lowering or band bending", "the k-mesh is shifted to leave out the zone's centre, so states at a band's very edge aren't sampled; a negative barrier means that the Fermi level lies in the band, and its size is rough", "VASP supplied the band edges' small steps from the k-mesh to the true extrema, and the spin–orbit shift", "in choosing the cells, any more or less N than a stoichiometric face has was priced at whichever end of the semiconductor's range of chemical potentials favours it least", "the search could add or remove outer atoms, so the element that meets the contact needn't be the one that usually ends this face"], "electron_barrier_eV": 2.73, "hole_barrier_eV": 2.88, "hse06_band_gap_eV": 5.61, "interface_energy_J_per_m2": 2.92, "interface_energy_with_no_reservoir_J_per_m2": 2.92, "values_are": "means over the cells", "cells_without_a_result": 0, "barrier_standard_error_eV": 0.17, "barrier_standard_error_is": "from these cells' scatter", "chemical_potentials_against_the_elements_eV": {"Al": -1.63, "N": -1.63, "Mo": 0.0}, "cells": [{"contact_face": "(110)", "contact_strains_percent": [5.6, -1.4], "area_angstrom2": 58.5, "formula": "Al63Mo48N63", "electron_barrier_eV": 2.73, "hole_barrier_eV": 2.87, "interface_energy_J_per_m2": 2.77, "rough_electron_barrier_at_the_opposite_face_eV": 2.72, "k_mesh": [6, 4, 1], "largest_force_eV_per_angstrom": 0.078, "relaxation_settled": true, "thickest_mixed_layer_angstrom": 0.0, "contact_atoms": 48, "contact_atoms_over_3.6_angstrom_from_the_semiconductors": 32, "structure_from_the_learned_potential": {"lattice_angstrom": [[0.0, 5.38, 0.0], [-10.871, -2.69, 0.0], [0.54, 1.631, 35.88]], "species": ["Mo", "Mo", "Mo", "Mo", "Mo", "Mo", "Mo", "Mo", "Mo", "Mo", "Mo", "Mo", "Mo", "Mo", "Mo", "Mo", "N", "N", "N", "N", "N", "N", "N", "Al", "Al", "Al", "Al", "Al", "Al", "Al", "N", "N", "N", "N", "N", "N", "N", "Al", "Al", "Al", "Al", "Al", "Al", "Al", "N", "N", "N", "N", "N", "N", "N", "Al", "Al", "Al", "Al", "Al", "Al", "Al", "N", "N", "N", "N", "N", "N", "N", "Al", "Al", "Al", "Al", "Al", "Al", "Al", "N", "N", "N", "N", "N", "N", "N", "Al", "Al", "Al", "Al", "Al", "Al", "Al", "N", "N", "N", "N", "N", "N", "N", "Al", "Al", "Al", "Al", "Al", "Al", "Al", "N", "N", "N", "N", "N", "N", "N", "Al", "Al", "Al", "Al", "Al", "Al", "Al", "N", "N", "N", "N", "N", "N", "N", "Al", "Al", "Al", "Al", "Al", "Al", "Al", "N", "N", "N", "N", "N", "N", "N", "Al", "Al", "Al", "Al", "Al", "Al", "Al", "Mo", "Mo", "Mo", "Mo", "Mo", "Mo", "Mo", "Mo", "Mo", "Mo", "Mo", "Mo", "Mo", "Mo", "Mo", "Mo", "Mo", "Mo", "Mo", "Mo", "Mo", "Mo", "Mo", "Mo", "Mo", "Mo", "Mo", "Mo", "Mo", "Mo", "Mo", "Mo"], "cartesian_positions_angstrom": [[-5.574, 1.289, -14.485], [-4.224, -1.061, -14.473], [-6.91, 3.63, -14.458], [-2.847, 1.958, -14.46], [-8.285, 0.597, -14.446], [-9.654, 2.932, -14.416], [-1.478, 4.977, -14.423], [-0.135, 2.604, -14.416], [-8.915, -0.773, -12.343], [-2.207, 3.364, -12.347], [-3.557, 0.365, -12.342], [-7.556, 2.263, -12.3], [-4.846, 2.757, -12.267], [-0.82, 1.082, -12.254], [-10.282, 1.484, -12.247], [-6.211, -0.123, -12.256], [-10.867, -2.692, -10.358], [-1.542, 2.64, -10.354], [-9.322, 0.048, -10.329], [-3.102, -0.018, -10.25], [-7.753, 2.701, -10.201], [-4.659, 2.691, -10.176], [-6.206, -0.002, -10.167], [-1.54, 4.471, -9.703], [-10.838, -0.882, -9.688], [-3.103, 1.776, -9.677], [-9.288, 1.823, -9.648], [-7.751, -0.884, -9.648], [-4.651, -0.9, -9.645], [-6.204, 1.792, -9.632], [-1.544, 4.471, -7.819], [-10.869, -0.902, -7.816], [-3.093, 1.788, -7.787], [-9.331, 1.793, -7.783], [-7.782, -0.89, -7.77], [-4.654, -0.897, -7.756], [-6.215, 1.795, -7.747], [-1.551, 2.686, -7.179], [-3.099, -0.005, -7.176], [-0.008, -0.002, -7.175], [-4.652, 2.686, -7.165], [-9.325, 0.001, -7.162], [-6.212, -0.001, -7.16], [-7.768, 2.692, -7.161], [-9.325, 0.0, -5.28], [-6.214, -0.004, -5.272], [-7.771, 2.689, -5.275], [-3.098, -0.002, -5.284], [-4.654, 2.686, -5.275], [-0.004, 0.002, -5.289], [-1.549, 2.69, -5.29], [-0.003, 1.792, -4.673], [-7.767, -0.897, -4.673], [-9.321, 1.794, -4.674], [-4.656, -0.899, -4.678], [-6.212, 1.792, -4.676], [-1.553, 4.481, -4.675], [-3.103, 1.791, -4.677], [0.0, 1.793, -2.781], [-7.765, -0.897, -2.781], [-9.318, 1.793, -2.781], [-4.659, -0.897, -2.781], [-6.212, 1.793, -2.781], [-1.553, 4.483, -2.781], [-3.106, 1.793, -2.781], [-9.318, 0.0, -2.193], [-6.212, 0.0, -2.193], [-7.765, 2.69, -2.193], [-3.106, 0.0, -2.193], [-4.659, 2.69, -2.193], [0.0, 0.0, -2.193], [-1.553, 2.69, -2.193], [-9.318, 0.0, -0.294], [-6.212, 0.0, -0.294], [-7.765, 2.69, -0.294], [-3.106, 0.0, -0.294], [-4.659, 2.69, -0.294], [0.0, 0.0, -0.294], [-1.553, 2.69, -0.294], [0.0, 1.793, 0.294], [-7.765, -0.897, 0.294], [-9.318, 1.793, 0.294], [-4.659, -0.897, 0.294], [-6.212, 1.793, 0.294], [-1.553, 4.483, 0.294], [-3.106, 1.793, 0.294], [0.0, 1.793, 2.193], [-7.765, -0.897, 2.193], [-9.318, 1.793, 2.193], [-4.659, -0.897, 2.193], [-6.212, 1.793, 2.193], [-1.553, 4.483, 2.193], [-3.106, 1.793, 2.193], [-9.318, 0.0, 2.781], [-6.212, 0.0, 2.781], [-7.765, 2.69, 2.781], [-3.106, 0.0, 2.781], [-4.659, 2.69, 2.781], [0.0, 0.0, 2.781], [-1.553, 2.69, 2.781], [-9.314, -0.003, 4.689], [-6.211, -0.001, 4.693], [-7.761, 2.685, 4.691], [-3.11, 0.005, 4.687], [-4.662, 2.693, 4.691], [0.001, -0.0, 4.686], [-1.556, 2.693, 4.685], [-0.003, 1.795, 5.255], [-7.762, -0.903, 5.264], [-9.317, 1.79, 5.259], [-4.657, -0.895, 5.268], [-6.208, 1.79, 5.268], [-1.558, 4.489, 5.256], [-3.108, 1.798, 5.263], [-0.008, 1.799, 7.164], [-1.563, 4.504, 7.165], [-9.315, 1.78, 7.176], [-3.109, 1.812, 7.18], [-7.756, -0.917, 7.188], [-4.654, -0.89, 7.193], [-6.204, 1.784, 7.197], [-0.001, 0.004, 7.72], [-9.318, -0.02, 7.725], [-1.554, 2.716, 7.729], [-7.764, 2.665, 7.744], [-3.105, 0.026, 7.748], [-6.21, -0.011, 7.75], [-4.657, 2.7, 7.756], [-10.854, -2.678, 9.629], [-9.306, -0.053, 9.646], [-1.545, 2.758, 9.65], [-7.757, 2.622, 9.692], [-3.108, 0.069, 9.689], [-6.212, -0.032, 9.699], [-4.663, 2.716, 9.707], [-9.334, 1.738, 10.241], [-7.762, -0.963, 10.245], [-0.008, 1.81, 10.257], [-6.186, 1.755, 10.267], [-1.527, 4.567, 10.288], [-4.626, -0.871, 10.285], [-3.066, 1.874, 10.295], [-6.356, -0.059, 12.482], [-7.779, 2.386, 12.494], [-4.959, 2.86, 12.527], [-9.156, -0.644, 12.613], [-3.608, 0.43, 12.608], [-2.291, 3.44, 12.71], [-10.518, 1.608, 12.738], [-0.987, 1.15, 12.762], [-7.045, -1.606, 14.685], [-5.71, 1.404, 14.686], [-8.379, 0.757, 14.736], [-4.368, -0.971, 14.747], [-9.736, -2.269, 14.797], [-3.022, 2.046, 14.822], [-0.254, 2.753, 14.85], [-1.655, -0.299, 14.867], [-9.073, -0.78, 16.988], [-7.724, 2.245, 16.972], [-0.937, 1.229, 17.019], [-10.434, 1.571, 17.009], [-3.694, 0.559, 16.997], [-2.319, 3.581, 17.016], [-6.386, -0.111, 16.966], [-5.047, 2.915, 16.976], [-9.767, -2.294, 19.228], [-8.413, 0.735, 19.212], [-1.619, -0.278, 19.215], [-0.252, 2.751, 19.229], [-4.353, -0.956, 19.198], [-2.987, 2.065, 19.201], [-7.065, -1.608, 19.198], [-5.713, 1.411, 19.196]]}, "structure_relaxed_in_r2scan": {"lattice_angstrom": [[0.0, 5.38, 0.0], [-10.871, -2.69, 0.0], [0.504, 1.621, 35.962]], "species": ["Mo", "Mo", "Mo", "Mo", "Mo", "Mo", "Mo", "Mo", "Mo", "Mo", "Mo", "Mo", "Mo", "Mo", "Mo", "Mo", "N", "N", "N", "N", "N", "N", "N", "Al", "Al", "Al", "Al", "Al", "Al", "Al", "N", "N", "N", "N", "N", "N", "N", "Al", "Al", "Al", "Al", "Al", "Al", "Al", "N", "N", "N", "N", "N", "N", "N", "Al", "Al", "Al", "Al", "Al", "Al", "Al", "N", "N", "N", "N", "N", "N", "N", "Al", "Al", "Al", "Al", "Al", "Al", "Al", "N", "N", "N", "N", "N", "N", "N", "Al", "Al", "Al", "Al", "Al", "Al", "Al", "N", "N", "N", "N", "N", "N", "N", "Al", "Al", "Al", "Al", "Al", "Al", "Al", "N", "N", "N", "N", "N", "N", "N", "Al", "Al", "Al", "Al", "Al", "Al", "Al", "N", "N", "N", "N", "N", "N", "N", "Al", "Al", "Al", "Al", "Al", "Al", "Al", "N", "N", "N", "N", "N", "N", "N", "Al", "Al", "Al", "Al", "Al", "Al", "Al", "Mo", "Mo", "Mo", "Mo", "Mo", "Mo", "Mo", "Mo", "Mo", "Mo", "Mo", "Mo", "Mo", "Mo", "Mo", "Mo", "Mo", "Mo", "Mo", "Mo", "Mo", "Mo", "Mo", "Mo", "Mo", "Mo", "Mo", "Mo", "Mo", "Mo", "Mo", "Mo"], "cartesian_positions_angstrom": [[-5.534, 1.297, -14.482], [-4.187, -1.073, -14.498], [-6.878, 3.658, -14.483], [-2.826, 1.938, -14.484], [-8.236, 0.63, -14.478], [-9.606, 2.962, -14.472], [-1.45, 4.964, -14.464], [-0.097, 2.612, -14.478], [-8.9, -0.691, -12.376], [-2.168, 3.279, -12.374], [-3.484, 0.283, -12.311], [-7.56, 2.348, -12.285], [-4.811, 2.769, -12.268], [-0.793, 1.013, -12.341], [-10.256, 1.539, -12.334], [-6.176, -0.117, -12.263], [-10.862, -2.696, -10.347], [-1.554, 2.695, -10.306], [-9.302, -0.007, -10.294], [-3.121, 0.03, -10.204], [-7.738, 2.658, -10.184], [-4.67, 2.703, -10.161], [-6.205, -0.016, -10.158], [-1.551, 4.501, -9.701], [-10.851, -0.885, -9.699], [-3.106, 1.817, -9.666], [-9.291, 1.79, -9.66], [-7.743, -0.917, -9.649], [-4.652, -0.893, -9.637], [-6.19, 1.771, -9.624], [-1.546, 4.484, -7.79], [-10.874, -0.899, -7.796], [-3.098, 1.802, -7.757], [-9.332, 1.788, -7.769], [-7.777, -0.901, -7.748], [-4.654, -0.892, -7.73], [-6.211, 1.789, -7.724], [-1.551, 2.695, -7.182], [-3.099, 0.006, -7.177], [-0.007, 0.002, -7.179], [-4.654, 2.692, -7.162], [-9.325, -0.005, -7.173], [-6.213, -0.006, -7.159], [-7.768, 2.684, -7.167], [-9.324, -0.001, -5.274], [-6.215, -0.004, -5.26], [-7.772, 2.687, -5.268], [-3.101, 0.001, -5.272], [-4.656, 2.687, -5.261], [-0.001, 0.004, -5.279], [-1.548, 2.695, -5.278], [-0.003, 1.794, -4.679], [-7.767, -0.898, -4.68], [-9.321, 1.792, -4.68], [-4.657, -0.897, -4.682], [-6.213, 1.792, -4.682], [-1.552, 4.486, -4.681], [-3.102, 1.794, -4.683], [0.0, 1.793, -2.781], [-7.765, -0.897, -2.781], [-9.318, 1.793, -2.781], [-4.659, -0.897, -2.781], [-6.212, 1.793, -2.781], [-1.553, 4.483, -2.781], [-3.106, 1.793, -2.781], [-9.318, 0.0, -2.193], [-6.212, 0.0, -2.193], [-7.765, 2.69, -2.193], [-3.106, 0.0, -2.193], [-4.659, 2.69, -2.193], [0.0, 0.0, -2.193], [-1.553, 2.69, -2.193], [-9.318, 0.0, -0.294], [-6.212, 0.0, -0.294], [-7.765, 2.69, -0.294], [-3.106, 0.0, -0.294], [-4.659, 2.69, -0.294], [0.0, 0.0, -0.294], [-1.553, 2.69, -0.294], [0.0, 1.793, 0.294], [-7.765, -0.897, 0.294], [-9.318, 1.793, 0.294], [-4.659, -0.897, 0.294], [-6.212, 1.793, 0.294], [-1.553, 4.483, 0.294], [-3.106, 1.793, 0.294], [0.0, 1.793, 2.193], [-7.765, -0.897, 2.193], [-9.318, 1.793, 2.193], [-4.659, -0.897, 2.193], [-6.212, 1.793, 2.193], [-1.553, 4.483, 2.193], [-3.106, 1.793, 2.193], [-9.318, 0.0, 2.781], [-6.212, 0.0, 2.781], [-7.765, 2.69, 2.781], [-3.106, 0.0, 2.781], [-4.659, 2.69, 2.781], [0.0, 0.0, 2.781], [-1.553, 2.69, 2.781], [-9.315, -0.004, 4.681], [-6.211, -0.001, 4.684], [-7.762, 2.687, 4.682], [-3.11, 0.005, 4.68], [-4.661, 2.693, 4.683], [0.001, -0.002, 4.68], [-1.555, 2.692, 4.679], [-0.003, 1.794, 5.266], [-7.761, -0.901, 5.274], [-9.316, 1.79, 5.268], [-4.658, -0.895, 5.278], [-6.209, 1.791, 5.278], [-1.558, 4.487, 5.268], [-3.108, 1.798, 5.274], [-0.007, 1.797, 7.162], [-1.563, 4.496, 7.165], [-9.316, 1.782, 7.168], [-3.11, 1.807, 7.174], [-7.757, -0.912, 7.179], [-4.654, -0.891, 7.185], [-6.203, 1.786, 7.186], [-0.002, 0.0, 7.745], [-9.318, -0.017, 7.75], [-1.556, 2.707, 7.76], [-7.763, 2.67, 7.764], [-3.106, 0.021, 7.776], [-6.209, -0.008, 7.776], [-4.656, 2.698, 7.78], [-10.853, -2.681, 9.632], [-9.302, -0.034, 9.646], [-1.543, 2.738, 9.658], [-7.754, 2.645, 9.673], [-3.1, 0.054, 9.686], [-6.206, -0.019, 9.691], [-4.655, 2.714, 9.692], [-9.32, 1.756, 10.269], [-7.758, -0.945, 10.279], [0.004, 1.806, 10.282], [-6.19, 1.772, 10.302], [-1.53, 4.55, 10.308], [-4.632, -0.872, 10.325], [-3.08, 1.861, 10.329], [-6.36, -0.078, 12.63], [-7.743, 2.34, 12.651], [-4.973, 2.868, 12.666], [-9.116, -0.675, 12.724], [-3.621, 0.457, 12.725], [-2.299, 3.475, 12.791], [-10.491, 1.615, 12.804], [-0.98, 1.181, 12.831], [-7.05, -1.626, 14.822], [-5.702, 1.374, 14.827], [-8.399, 0.75, 14.852], [-4.355, -0.998, 14.869], [-9.763, -2.264, 14.892], [-3.008, 2.031, 14.925], [-0.271, 2.762, 14.935], [-1.652, -0.301, 14.954], [-9.088, -0.788, 17.075], [-7.738, 2.235, 17.066], [-0.946, 1.222, 17.105], [-10.446, 1.562, 17.091], [-3.685, 0.55, 17.095], [-2.317, 3.574, 17.107], [-6.387, -0.12, 17.069], [-5.039, 2.906, 17.074], [-9.774, -2.301, 19.305], [-8.412, 0.741, 19.296], [-1.631, -0.303, 19.3], [-0.263, 2.733, 19.306], [-4.356, -0.969, 19.294], [-2.998, 2.046, 19.298], [-7.059, -1.608, 19.286], [-5.713, 1.406, 19.29]]}}, {"contact_face": "(110)", "contact_strains_percent": [0.6, -1.4], "area_angstrom2": 41.8, "formula": "Al45Mo36N45", "electron_barrier_eV": 3.1, "hole_barrier_eV": 2.5, "interface_energy_J_per_m2": 3.04, "rough_electron_barrier_at_the_opposite_face_eV": 2.16, "k_mesh": [6, 4, 1], "largest_force_eV_per_angstrom": 0.091, "relaxation_settled": true, "thickest_mixed_layer_angstrom": 0.0, "contact_atoms": 36, "contact_atoms_over_3.6_angstrom_from_the_semiconductors": 24, "structure_from_the_learned_potential": {"lattice_angstrom": [[0.0, 5.38, 0.0], [-7.765, -2.69, 0.0], [2.077, -0.518, 36.277]], "species": ["Mo", "Mo", "Mo", "Mo", "Mo", "Mo", "Mo", "Mo", "Mo", "Mo", "Mo", "Mo", "N", "N", "N", "N", "N", "Al", "Al", "Al", "Al", "Al", "N", "N", "N", "N", "N", "Al", "Al", "Al", "Al", "Al", "N", "N", "N", "N", "N", "Al", "Al", "Al", "Al", "Al", "N", "N", "N", "N", "N", "Al", "Al", "Al", "Al", "Al", "N", "N", "N", "N", "N", "Al", "Al", "Al", "Al", "Al", "N", "N", "N", "N", "N", "Al", "Al", "Al", "Al", "Al", "N", "N", "N", "N", "N", "Al", "Al", "Al", "Al", "Al", "N", "N", "N", "N", "N", "Al", "Al", "Al", "Al", "Al", "N", "N", "N", "N", "N", "Al", "Al", "Al", "Al", "Al", "Mo", "Mo", "Mo", "Mo", "Mo", "Mo", "Mo", "Mo", "Mo", "Mo", "Mo", "Mo", "Mo", "Mo", "Mo", "Mo", "Mo", "Mo", "Mo", "Mo", "Mo", "Mo", "Mo", "Mo"], "cartesian_positions_angstrom": [[-1.073, 3.223, -14.492], [-3.698, -0.445, -14.473], [-6.246, 1.382, -14.468], [-6.275, -1.299, -14.459], [-1.087, 0.52, -14.422], [-3.67, 2.244, -14.429], [-2.36, 1.362, -12.319], [-2.442, 4.096, -12.278], [-4.966, 3.072, -12.279], [-7.57, 2.369, -12.267], [-7.596, -0.21, -12.232], [-5.004, 0.372, -12.201], [-1.539, 2.65, -10.445], [-3.102, 0.024, -10.418], [-6.233, 0.005, -10.307], [-4.678, 2.707, -10.154], [-7.747, 2.657, -10.15], [-1.536, 4.472, -9.689], [-3.12, 1.809, -9.686], [-4.669, -0.891, -9.666], [-7.756, -0.946, -9.626], [-6.21, 1.784, -9.625], [-1.575, 4.464, -7.815], [-3.088, 1.786, -7.814], [-4.656, -0.874, -7.794], [-0.003, 1.801, -7.775], [-6.208, 1.781, -7.748], [-4.653, 2.694, -7.182], [-0.007, 5.367, -7.174], [-3.105, 0.002, -7.167], [-1.557, 2.687, -7.159], [-6.21, 0.001, -7.144], [-6.212, -0.006, -5.27], [-3.104, 0.001, -5.287], [-4.654, 2.691, -5.292], [-0.006, -0.003, -5.289], [-1.554, 2.69, -5.283], [-0.002, 1.789, -4.669], [-4.657, -0.899, -4.67], [-6.211, 1.794, -4.676], [-1.554, 4.482, -4.668], [-3.107, 1.794, -4.67], [0.0, 1.793, -2.781], [-4.659, -0.897, -2.781], [-6.212, 1.793, -2.781], [-1.553, 4.483, -2.781], [-3.106, 1.793, -2.781], [-6.212, 0.0, -2.193], [-3.106, 0.0, -2.193], [-4.659, 2.69, -2.193], [0.0, 0.0, -2.193], [-1.553, 2.69, -2.193], [-6.212, 0.0, -0.294], [-3.106, 0.0, -0.294], [-4.659, 2.69, -0.294], [0.0, 0.0, -0.294], [-1.553, 2.69, -0.294], [0.0, 1.793, 0.294], [-4.659, -0.897, 0.294], [-6.212, 1.793, 0.294], [-1.553, 4.483, 0.294], [-3.106, 1.793, 0.294], [0.0, 1.793, 2.193], [-4.659, -0.897, 2.193], [-6.212, 1.793, 2.193], [-1.553, 4.483, 2.193], [-3.106, 1.793, 2.193], [-6.212, 0.0, 2.781], [-3.106, 0.0, 2.781], [-4.659, 2.69, 2.781], [0.0, 0.0, 2.781], [-1.553, 2.69, 2.781], [-6.214, 0.001, 4.684], [-3.105, 0.0, 4.687], [-4.66, 2.691, 4.682], [-0.0, -0.001, 4.688], [-1.552, 2.69, 4.684], [-0.0, 1.793, 5.266], [-4.662, -0.895, 5.263], [-6.21, 1.793, 5.266], [-1.553, 4.482, 5.269], [-3.107, 1.797, 5.261], [-3.107, 1.801, 7.167], [-4.665, -0.89, 7.172], [-0.001, 1.79, 7.179], [-6.203, 1.793, 7.18], [-1.552, 4.48, 7.187], [-3.112, 0.011, 7.736], [-4.652, 2.701, 7.747], [-7.756, 2.685, 7.747], [-6.218, 0.0, 7.751], [-1.555, 2.681, 7.751], [-3.117, 0.021, 9.643], [-7.744, 2.667, 9.67], [-4.65, 2.719, 9.674], [-1.554, 2.672, 9.68], [-6.237, -0.004, 9.687], [-1.566, 4.486, 10.245], [-6.175, 1.78, 10.292], [-4.672, -0.852, 10.294], [-0.015, 1.75, 10.3], [-3.118, 1.806, 10.312], [-6.712, -0.022, 12.783], [-1.588, 1.783, 12.82], [-4.123, 3.498, 12.841], [-6.846, 2.698, 12.847], [-4.15, 0.82, 12.874], [-1.584, 4.455, 12.994], [-5.476, 1.76, 15.033], [-5.482, -0.936, 15.043], [-0.281, 3.548, 15.059], [-0.277, 0.905, 15.062], [-2.888, -0.022, 15.063], [-2.894, 2.644, 15.08], [-6.77, 2.661, 17.314], [-4.177, 3.558, 17.309], [-1.585, 4.454, 17.308], [-6.758, -0.027, 17.314], [-4.19, 0.859, 17.316], [-1.588, 1.765, 17.319], [-5.466, 1.771, 19.551], [-2.898, 2.661, 19.552], [-0.3, 3.557, 19.588], [-5.483, -0.929, 19.577], [-2.886, -0.027, 19.571], [-0.3, 0.864, 19.562]]}, "structure_relaxed_in_r2scan": {"lattice_angstrom": [[0.0, 5.38, 0.0], [-7.765, -2.69, 0.0], [2.149, -0.603, 36.295]], "species": ["Mo", "Mo", "Mo", "Mo", "Mo", "Mo", "Mo", "Mo", "Mo", "Mo", "Mo", "Mo", "N", "N", "N", "N", "N", "Al", "Al", "Al", "Al", "Al", "N", "N", "N", "N", "N", "Al", "Al", "Al", "Al", "Al", "N", "N", "N", "N", "N", "Al", "Al", "Al", "Al", "Al", "N", "N", "N", "N", "N", "Al", "Al", "Al", "Al", "Al", "N", "N", "N", "N", "N", "Al", "Al", "Al", "Al", "Al", "N", "N", "N", "N", "N", "Al", "Al", "Al", "Al", "Al", "N", "N", "N", "N", "N", "Al", "Al", "Al", "Al", "Al", "N", "N", "N", "N", "N", "Al", "Al", "Al", "Al", "Al", "N", "N", "N", "N", "N", "Al", "Al", "Al", "Al", "Al", "Mo", "Mo", "Mo", "Mo", "Mo", "Mo", "Mo", "Mo", "Mo", "Mo", "Mo", "Mo", "Mo", "Mo", "Mo", "Mo", "Mo", "Mo", "Mo", "Mo", "Mo", "Mo", "Mo", "Mo"], "cartesian_positions_angstrom": [[-1.179, 3.257, -14.49], [-3.79, -0.392, -14.474], [-6.355, 1.416, -14.486], [-6.362, -1.271, -14.508], [-1.185, 0.567, -14.447], [-3.76, 2.285, -14.456], [-2.439, 1.376, -12.316], [-2.52, 4.168, -12.326], [-5.034, 3.07, -12.288], [-7.638, 2.446, -12.272], [-7.697, -0.215, -12.263], [-5.162, 0.448, -12.284], [-1.553, 2.65, -10.389], [-3.085, 0.021, -10.336], [-6.238, 0.006, -10.282], [-4.683, 2.711, -10.161], [-7.754, 2.663, -10.138], [-1.543, 4.471, -9.686], [-3.122, 1.808, -9.667], [-4.664, -0.878, -9.684], [-7.766, -0.935, -9.629], [-6.215, 1.787, -9.639], [-1.565, 4.464, -7.78], [-3.093, 1.791, -7.774], [-4.654, -0.878, -7.774], [-0.001, 1.798, -7.749], [-6.206, 1.782, -7.736], [-4.655, 2.697, -7.186], [-0.002, 5.367, -7.181], [-3.103, -0.0, -7.172], [-1.554, 2.687, -7.157], [-6.206, 0.0, -7.155], [-6.209, -0.006, -5.264], [-3.102, 0.001, -5.276], [-4.654, 2.692, -5.28], [-0.003, -0.002, -5.278], [-1.552, 2.689, -5.268], [0.001, 1.79, -4.676], [-4.655, -0.898, -4.677], [-6.21, 1.794, -4.684], [-1.552, 4.483, -4.676], [-3.107, 1.794, -4.677], [0.0, 1.793, -2.781], [-4.659, -0.897, -2.781], [-6.212, 1.793, -2.781], [-1.553, 4.483, -2.781], [-3.106, 1.793, -2.781], [-6.212, 0.0, -2.193], [-3.106, 0.0, -2.193], [-4.659, 2.69, -2.193], [0.0, 0.0, -2.193], [-1.553, 2.69, -2.193], [-6.212, 0.0, -0.294], [-3.106, 0.0, -0.294], [-4.659, 2.69, -0.294], [0.0, 0.0, -0.294], [-1.553, 2.69, -0.294], [0.0, 1.793, 0.294], [-4.659, -0.897, 0.294], [-6.212, 1.793, 0.294], [-1.553, 4.483, 0.294], [-3.106, 1.793, 0.294], [0.0, 1.793, 2.193], [-4.659, -0.897, 2.193], [-6.212, 1.793, 2.193], [-1.553, 4.483, 2.193], [-3.106, 1.793, 2.193], [-6.212, 0.0, 2.781], [-3.106, 0.0, 2.781], [-4.659, 2.69, 2.781], [0.0, 0.0, 2.781], [-1.553, 2.69, 2.781], [-6.211, 0.004, 4.678], [-3.103, 0.003, 4.68], [-4.657, 2.695, 4.676], [0.004, 0.002, 4.68], [-1.549, 2.693, 4.677], [0.003, 1.796, 5.274], [-4.659, -0.892, 5.273], [-6.206, 1.797, 5.276], [-1.549, 4.486, 5.274], [-3.104, 1.8, 5.27], [-3.104, 1.806, 7.163], [-4.661, -0.887, 7.17], [0.005, 1.797, 7.173], [-6.198, 1.799, 7.176], [-1.545, 4.486, 7.174], [-3.104, 0.013, 7.751], [-4.648, 2.705, 7.774], [-7.752, 2.691, 7.765], [-6.212, 0.007, 7.771], [-1.55, 2.689, 7.767], [-3.102, 0.021, 9.632], [-7.743, 2.678, 9.661], [-4.643, 2.72, 9.686], [-1.548, 2.683, 9.67], [-6.22, 0.007, 9.683], [-1.55, 4.493, 10.278], [-6.178, 1.793, 10.313], [-4.649, -0.847, 10.3], [-0.006, 1.766, 10.298], [-3.101, 1.798, 10.312], [-6.778, -0.051, 12.844], [-1.605, 1.747, 12.882], [-4.224, 3.439, 12.885], [-6.86, 2.658, 12.906], [-4.168, 0.756, 12.91], [-1.657, 4.428, 13.022], [-5.514, 1.712, 15.082], [-5.516, -0.975, 15.091], [-0.316, 3.506, 15.109], [-0.331, 0.844, 15.108], [-2.935, -0.068, 15.107], [-2.932, 2.601, 15.111], [-6.802, 2.613, 17.35], [-4.214, 3.515, 17.33], [-1.623, 4.407, 17.346], [-6.801, -0.075, 17.332], [-4.223, 0.819, 17.349], [-1.624, 1.721, 17.34], [-5.504, 1.725, 19.557], [-2.928, 2.611, 19.576], [-0.33, 3.513, 19.594], [-5.512, -0.975, 19.589], [-2.917, -0.073, 19.573], [-0.333, 0.827, 19.58]]}}, {"contact_face": "(110)", "contact_strains_percent": [6.7, -4.4], "area_angstrom2": 50.1, "formula": "Al54Mo42N54", "electron_barrier_eV": 2.77, "hole_barrier_eV": 2.84, "interface_energy_J_per_m2": 2.74, "rough_electron_barrier_at_the_opposite_face_eV": 2.68, "k_mesh": [6, 4, 1], "largest_force_eV_per_angstrom": 0.052, "relaxation_settled": true, "thickest_mixed_layer_angstrom": 0.0, "contact_atoms": 42, "contact_atoms_over_3.6_angstrom_from_the_semiconductors": 28, "structure_from_the_learned_potential": {"lattice_angstrom": [[0.0, 5.38, 0.0], [-9.318, 0.0, 0.0], [-0.322, -2.302, 36.057]], "species": ["Mo", "Mo", "Mo", "Mo", "Mo", "Mo", "Mo", "Mo", "Mo", "Mo", "Mo", "Mo", "Mo", "Mo", "N", "N", "N", "N", "N", "N", "Al", "Al", "Al", "Al", "Al", "Al", "N", "N", "N", "N", "N", "N", "Al", "Al", "Al", "Al", "Al", "Al", "N", "N", "N", "N", "N", "N", "Al", "Al", "Al", "Al", "Al", "Al", "N", "N", "N", "N", "N", "N", "Al", "Al", "Al", "Al", "Al", "Al", "N", "N", "N", "N", "N", "N", "Al", "Al", "Al", "Al", "Al", "Al", "N", "N", "N", "N", "N", "N", "Al", "Al", "Al", "Al", "Al", "Al", "N", "N", "N", "N", "N", "N", "Al", "Al", "Al", "Al", "Al", "Al", "N", "N", "N", "N", "N", "N", "Al", "Al", "Al", "Al", "Al", "Al", "N", "N", "N", "N", "N", "N", "Al", "Al", "Al", "Al", "Al", "Al", "Mo", "Mo", "Mo", "Mo", "Mo", "Mo", "Mo", "Mo", "Mo", "Mo", "Mo", "Mo", "Mo", "Mo", "Mo", "Mo", "Mo", "Mo", "Mo", "Mo", "Mo", "Mo", "Mo", "Mo", "Mo", "Mo", "Mo", "Mo"], "cartesian_positions_angstrom": [[-7.203, 4.138, -14.524], [-8.516, 1.048, -14.516], [-5.865, 1.83, -14.499], [-0.535, 3.348, -14.489], [-3.201, 2.573, -14.468], [-4.521, 4.903, -14.467], [-1.877, 0.257, -14.461], [-5.228, 3.267, -12.368], [-1.154, 1.952, -12.358], [-6.532, 0.23, -12.306], [-9.141, 5.02, -12.292], [-3.876, 1.013, -12.267], [-2.501, 4.162, -12.249], [-7.829, 2.637, -12.257], [-3.099, 5.371, -10.346], [-4.648, 2.651, -10.323], [-1.559, 2.727, -10.321], [-6.21, -0.003, -10.205], [-9.308, 0.003, -10.19], [-7.761, 2.69, -10.169], [-4.65, 4.473, -9.694], [-3.078, 1.805, -9.68], [-6.205, 1.784, -9.66], [-9.308, 1.8, -9.65], [-1.525, 4.504, -9.64], [-7.754, 4.484, -9.638], [-4.648, 4.473, -7.808], [-3.104, 1.786, -7.808], [-1.565, 4.48, -7.776], [-6.202, 1.794, -7.772], [-0.015, 1.799, -7.77], [-7.764, 4.485, -7.751], [-6.205, -0.003, -7.173], [-4.656, 2.688, -7.172], [-3.113, -0.003, -7.169], [-7.763, 2.688, -7.167], [-0.001, 0.001, -7.163], [-1.559, 2.688, -7.159], [-6.206, 5.377, -5.281], [-7.765, 2.685, -5.277], [-3.109, 5.381, -5.283], [-4.654, 2.69, -5.284], [-0.004, -0.001, -5.276], [-1.558, 2.69, -5.277], [-7.764, 4.481, -4.678], [-0.001, 1.793, -4.672], [-4.659, 4.482, -4.672], [-6.21, 1.791, -4.676], [-1.555, 4.484, -4.672], [-3.108, 1.793, -4.67], [-7.765, 4.483, -2.781], [0.0, 1.793, -2.781], [-4.659, 4.483, -2.781], [-6.212, 1.793, -2.781], [-1.553, 4.483, -2.781], [-3.106, 1.793, -2.781], [-6.212, 5.38, -2.193], [-7.765, 2.69, -2.193], [-3.106, 5.38, -2.193], [-4.659, 2.69, -2.193], [0.0, 0.0, -2.193], [-1.553, 2.69, -2.193], [-6.212, 5.38, -0.294], [-7.765, 2.69, -0.294], [-3.106, 5.38, -0.294], [-4.659, 2.69, -0.294], [0.0, 0.0, -0.294], [-1.553, 2.69, -0.294], [-7.765, 4.483, 0.294], [0.0, 1.793, 0.294], [-4.659, 4.483, 0.294], [-6.212, 1.793, 0.294], [-1.553, 4.483, 0.294], [-3.106, 1.793, 0.294], [-7.765, 4.483, 2.193], [0.0, 1.793, 2.193], [-4.659, 4.483, 2.193], [-6.212, 1.793, 2.193], [-1.553, 4.483, 2.193], [-3.106, 1.793, 2.193], [-6.212, 5.38, 2.781], [-7.765, 2.69, 2.781], [-3.106, 5.38, 2.781], [-4.659, 2.69, 2.781], [0.0, 0.0, 2.781], [-1.553, 2.69, 2.781], [-6.208, 5.377, 4.691], [-7.762, 2.688, 4.69], [-3.108, 5.383, 4.69], [-4.658, 2.69, 4.692], [-0.0, 0.0, 4.687], [-1.556, 2.693, 4.687], [-7.765, 4.483, 5.259], [-0.004, 1.796, 5.257], [-4.656, 4.482, 5.269], [-6.208, 1.79, 5.264], [-1.556, 4.487, 5.261], [-3.106, 1.795, 5.268], [-0.009, 1.805, 7.165], [-1.56, 4.498, 7.173], [-7.764, 4.481, 7.172], [-3.105, 1.799, 7.188], [-6.203, 1.78, 7.185], [-4.651, 4.476, 7.194], [-7.765, 2.681, 7.721], [-0.001, 0.012, 7.726], [-1.555, 2.712, 7.742], [-6.211, 5.362, 7.742], [-4.657, 2.683, 7.753], [-3.105, 0.01, 7.755], [-7.753, 2.664, 9.633], [-9.303, 0.031, 9.637], [-1.551, 2.749, 9.673], [-6.205, 5.329, 9.684], [-4.656, 2.67, 9.705], [-3.107, 0.029, 9.705], [-7.782, 4.453, 10.248], [-6.216, 1.743, 10.246], [-9.312, 1.833, 10.269], [-4.636, 4.458, 10.272], [-1.514, 4.557, 10.296], [-3.067, 1.826, 10.293], [-4.834, 2.632, 12.516], [-6.218, 5.018, 12.544], [-3.471, 0.23, 12.576], [-7.551, 1.919, 12.678], [-2.152, 3.247, 12.675], [-0.867, 0.954, 12.762], [-8.885, 4.119, 12.775], [-4.199, 4.13, 14.778], [-5.494, 1.07, 14.78], [-6.801, 3.386, 14.825], [-2.888, 1.809, 14.837], [-8.141, 0.31, 14.874], [-1.562, 4.877, 14.899], [-0.195, 2.59, 14.911], [-4.844, 2.598, 17.073], [-3.536, 0.291, 17.081], [-2.214, 3.362, 17.089], [-7.487, 1.829, 17.08], [-6.158, 4.905, 17.072], [-0.867, 1.054, 17.095], [-8.832, 4.132, 17.09], [-5.504, 1.065, 19.322], [-4.179, 4.139, 19.34], [-2.856, 1.829, 19.34], [-8.172, 0.296, 19.312], [-6.832, 3.364, 19.312], [-1.528, 4.903, 19.322], [-0.196, 2.606, 19.31]]}, "structure_relaxed_in_r2scan": {"lattice_angstrom": [[0.0, 5.38, 0.0], [-9.318, 0.0, 0.0], [-0.331, -2.313, 36.11]], "species": ["Mo", "Mo", "Mo", "Mo", "Mo", "Mo", "Mo", "Mo", "Mo", "Mo", "Mo", "Mo", "Mo", "Mo", "N", "N", "N", "N", "N", "N", "Al", "Al", "Al", "Al", "Al", "Al", "N", "N", "N", "N", "N", "N", "Al", "Al", "Al", "Al", "Al", "Al", "N", "N", "N", "N", "N", "N", "Al", "Al", "Al", "Al", "Al", "Al", "N", "N", "N", "N", "N", "N", "Al", "Al", "Al", "Al", "Al", "Al", "N", "N", "N", "N", "N", "N", "Al", "Al", "Al", "Al", "Al", "Al", "N", "N", "N", "N", "N", "N", "Al", "Al", "Al", "Al", "Al", "Al", "N", "N", "N", "N", "N", "N", "Al", "Al", "Al", "Al", "Al", "Al", "N", "N", "N", "N", "N", "N", "Al", "Al", "Al", "Al", "Al", "Al", "N", "N", "N", "N", "N", "N", "Al", "Al", "Al", "Al", "Al", "Al", "Mo", "Mo", "Mo", "Mo", "Mo", "Mo", "Mo", "Mo", "Mo", "Mo", "Mo", "Mo", "Mo", "Mo", "Mo", "Mo", "Mo", "Mo", "Mo", "Mo", "Mo", "Mo", "Mo", "Mo", "Mo", "Mo", "Mo", "Mo"], "cartesian_positions_angstrom": [[-7.184, 4.129, -14.522], [-8.492, 1.055, -14.519], [-5.852, 1.82, -14.508], [-0.51, 3.36, -14.498], [-3.182, 2.572, -14.508], [-4.507, 4.891, -14.49], [-1.847, 0.273, -14.495], [-5.185, 3.207, -12.36], [-1.155, 2.002, -12.372], [-6.481, 0.186, -12.287], [-9.146, 5.077, -12.277], [-3.861, 0.942, -12.348], [-2.496, 4.194, -12.334], [-7.808, 2.65, -12.27], [-3.1, 5.373, -10.339], [-4.659, 2.694, -10.276], [-1.545, 2.685, -10.291], [-6.22, 0.019, -10.179], [-9.303, -0.022, -10.178], [-7.765, 2.687, -10.155], [-4.654, 4.496, -9.688], [-3.088, 1.802, -9.69], [-6.206, 1.806, -9.655], [-9.302, 1.782, -9.648], [-1.533, 4.481, -9.656], [-7.75, 4.474, -9.633], [-4.65, 4.485, -7.778], [-3.107, 1.788, -7.788], [-1.566, 4.478, -7.766], [-6.203, 1.8, -7.747], [-0.011, 1.793, -7.747], [-7.763, 4.484, -7.73], [-6.206, 0.004, -7.174], [-4.655, 2.694, -7.176], [-3.111, 0.001, -7.172], [-7.764, 2.688, -7.167], [-0.002, -0.003, -7.168], [-1.559, 2.686, -7.169], [-6.207, 5.379, -5.27], [-7.766, 2.687, -5.266], [-3.106, 5.384, -5.274], [-4.654, 2.693, -5.274], [-0.005, -0.002, -5.268], [-1.558, 2.69, -5.272], [-7.764, 4.483, -4.684], [-0.001, 1.792, -4.681], [-4.658, 4.484, -4.68], [-6.21, 1.793, -4.683], [-1.555, 4.483, -4.679], [-3.107, 1.795, -4.678], [-7.765, 4.483, -2.781], [0.0, 1.793, -2.781], [-4.659, 4.483, -2.781], [-6.212, 1.793, -2.781], [-1.553, 4.483, -2.781], [-3.106, 1.793, -2.781], [-6.212, 5.38, -2.193], [-7.765, 2.69, -2.193], [-3.106, 5.38, -2.193], [-4.659, 2.69, -2.193], [0.0, 0.0, -2.193], [-1.553, 2.69, -2.193], [-6.212, 5.38, -0.294], [-7.765, 2.69, -0.294], [-3.106, 5.38, -0.294], [-4.659, 2.69, -0.294], [0.0, 0.0, -0.294], [-1.553, 2.69, -0.294], [-7.765, 4.483, 0.294], [0.0, 1.793, 0.294], [-4.659, 4.483, 0.294], [-6.212, 1.793, 0.294], [-1.553, 4.483, 0.294], [-3.106, 1.793, 0.294], [-7.765, 4.483, 2.193], [0.0, 1.793, 2.193], [-4.659, 4.483, 2.193], [-6.212, 1.793, 2.193], [-1.553, 4.483, 2.193], [-3.106, 1.793, 2.193], [-6.212, 5.38, 2.781], [-7.765, 2.69, 2.781], [-3.106, 5.38, 2.781], [-4.659, 2.69, 2.781], [0.0, 0.0, 2.781], [-1.553, 2.69, 2.781], [-6.211, 5.378, 4.682], [-7.764, 2.688, 4.681], [-3.109, 5.382, 4.68], [-4.659, 2.69, 4.682], [-0.001, 0.0, 4.68], [-1.556, 2.692, 4.679], [-7.766, 4.482, 5.269], [-0.005, 1.796, 5.268], [-4.657, 4.482, 5.277], [-6.21, 1.791, 5.273], [-1.557, 4.486, 5.271], [-3.106, 1.794, 5.276], [-0.009, 1.8, 7.165], [-1.561, 4.493, 7.169], [-7.766, 4.479, 7.168], [-3.105, 1.798, 7.18], [-6.207, 1.784, 7.177], [-4.653, 4.479, 7.183], [-7.767, 2.68, 7.751], [-0.004, 0.006, 7.752], [-1.556, 2.707, 7.769], [-6.212, 5.365, 7.762], [-4.658, 2.685, 7.774], [-3.106, 0.01, 7.778], [-7.752, 2.672, 9.644], [-9.305, 0.022, 9.642], [-1.547, 2.738, 9.675], [-6.202, 5.347, 9.668], [-4.652, 2.678, 9.687], [-3.102, 0.028, 9.694], [-7.766, 4.466, 10.275], [-6.206, 1.756, 10.277], [-9.31, 1.824, 10.293], [-4.64, 4.468, 10.302], [-1.527, 4.547, 10.32], [-3.079, 1.828, 10.328], [-4.82, 2.617, 12.66], [-6.164, 4.986, 12.683], [-3.469, 0.228, 12.688], [-7.513, 1.906, 12.768], [-2.15, 3.26, 12.769], [-0.852, 0.98, 12.831], [-8.849, 4.148, 12.84], [-4.176, 4.098, 14.897], [-5.491, 1.045, 14.888], [-6.813, 3.375, 14.92], [-2.856, 1.78, 14.94], [-8.151, 0.315, 14.952], [-1.536, 4.866, 14.986], [-0.185, 2.6, 14.992], [-4.84, 2.582, 17.149], [-3.524, 0.276, 17.152], [-2.194, 3.35, 17.162], [-7.486, 1.821, 17.156], [-6.162, 4.895, 17.15], [-0.851, 1.041, 17.172], [-8.823, 4.122, 17.168], [-5.51, 1.024, 19.388], [-4.178, 4.112, 19.392], [-2.842, 1.828, 19.397], [-8.167, 0.282, 19.396], [-6.828, 3.337, 19.39], [-1.506, 4.917, 19.391], [-0.182, 2.607, 19.386]]}}, {"contact_face": "(211)", "contact_strains_percent": [4.5, -1.4], "area_angstrom2": 25.1, "formula": "Al27Mo18N27", "electron_barrier_eV": 2.29, "hole_barrier_eV": 3.31, "interface_energy_J_per_m2": 3.13, "rough_electron_barrier_at_the_opposite_face_eV": 3.0, "k_mesh": [6, 6, 1], "largest_force_eV_per_angstrom": 0.116, "relaxation_settled": true, "thickest_mixed_layer_angstrom": 0.0, "contact_atoms": 18, "contact_atoms_over_3.6_angstrom_from_the_semiconductors": 10, "structure_from_the_learned_potential": {"lattice_angstrom": [[0.0, 5.38, 0.0], [-4.659, -2.69, 0.0], [-2.036, 0.626, 34.284]], "species": ["Mo", "Mo", "Mo", "Mo", "N", "N", "N", "Al", "Al", "Al", "N", "N", "N", "Al", "Al", "Al", "N", "N", "N", "Al", "Al", "Al", "N", "N", "N", "Al", "Al", "Al", "N", "N", "N", "Al", "Al", "Al", "N", "N", "N", "Al", "Al", "Al", "N", "N", "N", "Al", "Al", "Al", "N", "N", "N", "Al", "Al", "Al", "N", "N", "N", "Al", "Al", "Al", "Mo", "Mo", "Mo", "Mo", "Mo", "Mo", "Mo", "Mo", "Mo", "Mo", "Mo", "Mo", "Mo", "Mo"], "cartesian_positions_angstrom": [[-3.358, 0.76, -13.153], [-1.026, 2.107, -13.142], [-0.612, -0.344, -12.142], [-2.972, -1.712, -11.947], [-3.072, -0.071, -10.294], [-1.596, 2.747, -10.301], [-4.622, -2.671, -10.22], [-3.069, 1.723, -9.714], [-0.039, 1.856, -9.714], [-1.565, 4.471, -9.555], [-3.102, 1.778, -7.81], [-0.011, 1.802, -7.81], [-1.547, 4.485, -7.722], [-4.641, -2.681, -7.177], [-1.558, 2.674, -7.163], [-3.122, 0.002, -7.163], [-3.112, 0.001, -5.278], [0.007, 0.003, -5.284], [-1.555, 2.683, -5.279], [-0.001, 1.792, -4.67], [-1.552, 4.483, -4.682], [-3.107, 1.792, -4.67], [0.0, 1.793, -2.781], [-1.553, 4.483, -2.781], [-3.106, 1.793, -2.781], [-3.106, 0.0, -2.193], [0.0, 0.0, -2.193], [-1.553, 2.69, -2.193], [-3.106, 0.0, -0.294], [0.0, 0.0, -0.294], [-1.553, 2.69, -0.294], [0.0, 1.793, 0.294], [-1.553, 4.483, 0.294], [-3.106, 1.793, 0.294], [0.0, 1.793, 2.193], [-1.553, 4.483, 2.193], [-3.106, 1.793, 2.193], [-3.106, 0.0, 2.781], [0.0, 0.0, 2.781], [-1.553, 2.69, 2.781], [-3.111, -0.002, 4.686], [-0.0, 0.006, 4.695], [-1.548, 2.687, 4.695], [0.004, 1.796, 5.278], [-1.557, 4.485, 5.248], [-3.106, 1.79, 5.248], [-3.106, 1.785, 7.156], [-1.561, -0.892, 7.155], [-4.651, -0.891, 7.235], [-4.66, 2.658, 7.72], [-1.583, 2.707, 7.721], [-3.074, 0.019, 7.755], [-4.664, 2.65, 9.628], [-1.591, 2.708, 9.631], [-3.06, 0.026, 9.725], [-0.005, 1.79, 9.982], [-3.116, 1.869, 10.367], [-1.491, 4.44, 10.374], [-3.352, -0.13, 12.234], [-0.993, 1.236, 12.396], [-0.63, 4.132, 13.374], [-2.961, 2.788, 13.376], [-0.317, 1.625, 14.712], [-2.653, 0.274, 14.732], [-2.246, 3.206, 15.949], [-4.57, 1.851, 15.951], [-1.848, 0.741, 17.266], [-4.175, -0.604, 17.307], [-1.462, 3.655, 18.615], [-3.792, 2.312, 18.612], [-1.064, 1.195, 19.843], [-3.421, -0.166, 19.768]]}, "structure_relaxed_in_r2scan": {"lattice_angstrom": [[0.0, 5.38, 0.0], [-4.659, -2.69, 0.0], [-2.26, 0.521, 34.439]], "species": ["Mo", "Mo", "Mo", "Mo", "N", "N", "N", "Al", "Al", "Al", "N", "N", "N", "Al", "Al", "Al", "N", "N", "N", "Al", "Al", "Al", "N", "N", "N", "Al", "Al", "Al", "N", "N", "N", "Al", "Al", "Al", "N", "N", "N", "Al", "Al", "Al", "N", "N", "N", "Al", "Al", "Al", "N", "N", "N", "Al", "Al", "Al", "N", "N", "N", "Al", "Al", "Al", "Mo", "Mo", "Mo", "Mo", "Mo", "Mo", "Mo", "Mo", "Mo", "Mo", "Mo", "Mo", "Mo", "Mo"], "cartesian_positions_angstrom": [[-3.165, 0.915, -13.282], [-0.792, 2.181, -13.295], [-0.428, -0.254, -12.191], [-2.625, -1.522, -12.05], [-3.076, -0.068, -10.248], [-1.597, 2.75, -10.239], [-4.654, -2.688, -10.216], [-3.078, 1.74, -9.722], [-0.032, 1.844, -9.723], [-1.555, 4.483, -9.559], [-3.111, 1.782, -7.788], [-0.011, 1.796, -7.789], [-1.549, 4.486, -7.699], [-4.645, -2.681, -7.174], [-1.56, 2.674, -7.175], [-3.123, 0.003, -7.173], [-3.115, 0.001, -5.27], [0.005, 0.003, -5.27], [-1.556, 2.682, -5.271], [-0.003, 1.792, -4.679], [-1.555, 4.482, -4.693], [-3.108, 1.792, -4.679], [0.0, 1.793, -2.781], [-1.553, 4.483, -2.781], [-3.106, 1.793, -2.781], [-3.106, 0.0, -2.193], [0.0, 0.0, -2.193], [-1.553, 2.69, -2.193], [-3.106, 0.0, -0.294], [0.0, 0.0, -0.294], [-1.553, 2.69, -0.294], [0.0, 1.793, 0.294], [-1.553, 4.483, 0.294], [-3.106, 1.793, 0.294], [0.0, 1.793, 2.193], [-1.553, 4.483, 2.193], [-3.106, 1.793, 2.193], [-3.106, 0.0, 2.781], [0.0, 0.0, 2.781], [-1.553, 2.69, 2.781], [-3.108, -0.002, 4.677], [0.002, 0.004, 4.688], [-1.548, 2.689, 4.688], [0.007, 1.797, 5.283], [-1.556, 4.487, 5.261], [-3.103, 1.787, 5.262], [-3.1, 1.78, 7.158], [-1.56, -0.886, 7.157], [-4.647, -0.891, 7.207], [-4.653, 2.664, 7.738], [-1.57, 2.706, 7.738], [-3.083, 0.011, 7.797], [-4.634, 2.653, 9.619], [-1.571, 2.73, 9.618], [-3.081, 0.011, 9.75], [-0.028, 1.776, 10.079], [-3.079, 1.87, 10.376], [-1.471, 4.466, 10.384], [-3.374, -0.134, 12.319], [-1.002, 1.241, 12.497], [-0.628, 4.128, 13.445], [-2.971, 2.799, 13.443], [-0.284, 1.644, 14.788], [-2.643, 0.284, 14.803], [-2.254, 3.21, 16.035], [-4.575, 1.858, 16.031], [-1.852, 0.75, 17.324], [-4.192, -0.603, 17.345], [-1.484, 3.666, 18.628], [-3.805, 2.301, 18.629], [-1.093, 1.199, 19.884], [-3.457, -0.172, 19.801]]}}], "run_times": ["structure search with the learned potential PET-MAD, 4 runs (72 to 174 atoms): 286 to 1,065 s each on 16 vCPUs (AMD EPYC, Intel Xeon).", "r²SCAN relaxation in our DFT code, 4 runs (72 to 174 atoms): 133 to 281 s each on 16 vCPUs (AMD EPYC).", "r²SCAN single point in our DFT code (174 atoms): 1,036 s on 16 vCPUs (AMD EPYC).", "r²SCAN single point in our DFT code, 3 runs (72 to 150 atoms): 39 to 184 s each on 16 vCPUs (AMD EPYC)."]}